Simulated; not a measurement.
{"formula": "La2ZnSn2", "space_group": "C2/m", "property": "optical response and colour of a metal", "method": {"name": "r²SCAN", "program": "dft", "known_error": "In our tests on 21 metals, its reflectance near 633 nm missed the measured one by 4 percentage points in the median, but by 19 to 28 in copper, TiN and AuAl₂, and in an earlier test by 38 in VN."}, "notes": ["The spectrum is that of independent particles, without local fields or spin–orbit coupling. The free electrons' damping isn't calculated, but taken as 0.1 eV. The transitions between bands are smeared by 0.1 eV, and their lifetimes, which would smooth peaks and dips, are left out.", "A reflectance is a flat surface's at normal incidence, and the colour is that of its mirror reflection in daylight. They and ε are means over polarisations. The film is free-standing and has that mean ε, and the sunlight is AM1.5G. The sphere is far smaller than the wavelength, and a value for a range is a mean over photon energy.", "r²SCAN misplaces the f levels of La, so the transitions from or to them are unreliable.", "The lowest plasmon is taken as the first energy at which ε₁ rises through zero with an ε₂ under 2, or under 5 if that zero is sharp. The strongest peak of energy loss can lie far higher. Over 8 eV ε₁ often grazes zero, so the plasmon can be many eV wide, and another zero could have counted. Its energy hasn't been tested against measurement."], "structure": {"cell": {"a": 12.041, "b": 4.692, "c": 11.76, "beta": 120.63}, "sites": [["La", "4i", 0.0613, 0, 0.3535], ["La", "4i", 0.1895, 0, 0.0759], ["Zn", "4i", 0.2238, 0, 0.7255], ["Sn", "4i", 0.3625, 0, 0.4153], ["Sn", "4i", 0.4896, 0, 0.8703]], "relaxed_in": "r²SCAN", "starting_structure": "a calculated one from the Alexandria database"}, "values": {"unscreened_plasma_energy_of_free_electrons_eV": 1.55, "least_unscreened_plasma_energy_over_polarisations_eV": 1.36, "polarisation_of_plasmon_and_onset": "in the direction in which the crystal conducts best", "lowest_plasmon_eV": 12.85, "interband_onset_eV": null, "reflectance_percent": {"450 nm": 48, "550 nm": 51, "633 nm": 50, "650 nm": 51}, "permittivity_at_633_nm": {"ε1": 6.7, "ε2": 21}, "interband_ε2": {"0.5 eV": 29, "0.75 eV": 35, "1 eV": 22, "1.25 eV": 21, "1.5 eV": 21, "2 eV": 21, "3 eV": 15, "5 eV": 9.6}, "colour_CIELAB": {"L*": 77, "a*": -2, "b*": 2, "C*": 3}, "sunlight_absorbed_by_an_opaque_piece_percent": 49, "daylight_through_a_10_nm_film_percent": 22, "width_of_hyperbolic_range_eV": 0.0, "absorption_of_a_small_sphere_in_water_um2_per_um3": {"400 to 700 nm": 13, "700 to 1350 nm": 4.5}, "mean_interband_ε2_from_800_to_2500_nm": 26}, "ground_state": {"method": "r²SCAN", "program": "dft", "energy_above_hull_meV_per_atom": 55, "magnetic_order": "none"}, "notes_on_the_results": {"notes": ["The free electrons' plasma energy is 1.55 eV (1.7 nearly perpendicular to the ab plane, 1.6 along b and 1.4 at 4° from a). The plasmon is given for light polarised in the direction in which the crystal conducts best. That polarisation's ε₁ first rises through zero at 0.22 eV, but with an ε₂ of 46 that is too damped to count as a plasmon. The lowest zero that is sharp, or has little loss, is the plasmon at 12.85 eV.", "Up to 8 eV, the mean ε₂ of the transitions between bands has a local peak of 38 at 0.7 eV. For light polarised in the direction in which the crystal conducts best, the ε₂ of the transitions between bands is already over 1 at 0.3 eV, the lowest energy that is looked at, so no onset is given. A clear window, in which it stays under 1 just above the plasmon, is looked for only where the plasmon lies under 5 eV.", "At 633 nm, depending on the polarisation, the reflectance runs from 49 to 52%, a contrast of 3 points.", "The absorption of a small sphere of it in water has no strong, clear peak between 0.5 and 5 eV, but rises to 56 μm² per μm³ by 5 eV. The sphere's plasmon needs ε₁ near −3.5 and a small ε₂.", "From 2.28 eV to 2.64 eV, ε₁ is negative for one polarisation and positive for another, and that is the widest of several such stretches. But to count as hyperbolic it has to be larger in size than ε₂ in both, and no such range is 0.05 eV wide. Within that stretch it comes nearest at 2.48 eV, where ε is −0.85 + 17i nearly perpendicular to the ab plane and 2.7 + 17i at 9° from a."]}, "run_times": {"this_property": ["r²SCAN single point with independent-particle optics (10 atoms, 225 k-points, 189 bands, k·p interpolation between the k-points): 63 s on 16 vCPUs (AMD EPYC)."]}}